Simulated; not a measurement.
{"formula": "In6MoO12", "space_group": "R-3", "property": "point defect", "of": {"defect": "Nb on Mo's site"}, "method": {"name": "HSE06 supercell at one k-point, with the atoms held where r²SCAN left them after a search in PBEsol, and corrected for its size", "program": "VASP 6.6.1, with our DFT code for the band gap and the permittivities, and pydefect 0.10.1 for the correction"}, "notes": ["Charges from +3 to −1 were calculated, in a supercell of 76 atoms whose images lie 9.5 Å apart. There, at one mean-value k-point, away from Γ, VASP relaxed 15 defect structures with PBEsol, and then, with r²SCAN, the best at each charge that the defect held. A relaxation stops, often at its first step in the second functional, once it is predicted to gain under 4 meV more in the first or 8 meV in the second, and that gain is counted. One that runs out of steps may have up to 50 meV left. The size correction (after Kumagai and Oba) uses a static permittivity of 21 to 99 by axis.", "Where Nb has a partly filled d or f shell, its levels are less sure, since its structures and spins come from semilocal functionals, and a hybrid too can misplace such a shell.", "This Nb has no valence electron left to give once the defect's charge is −1, so at +1 the further holes are on the host's atoms. Only the nearest neighbours are listed, so longer bonds may be left out.", "In such a compound of Mo, HSE06's gap may be too wide as well as too narrow, and the levels' depths err with it.", "The remaining notes are on the crystal's structure and ground state.", "The gap in r²SCAN is typically 20 to 30% too narrow, by our tests."], "caution": "Some of these results are doubtful; see the notes after them.", "values": {"host_band_gap_eV": 3.67, "stable_charges": [1, -1], "transition_levels": [{"charges": "+1/-1", "above_valence_band_eV": 1.15, "below_conduction_band_eV": 2.52}]}, "structure": {"cell": {"a": 9.508, "c": 8.951}, "sites": [["In", "18f", 0.0336, 0.2497, 0.6445], ["Mo", "3a", 0, 0, 0], ["O", "18f", 0.0172, 0.1768, 0.8814], ["O", "18f", 0.0195, 0.2187, 0.3946]], "relaxed_in": "r²SCAN", "starting_structure": "a calculated one from the Alexandria database"}, "ground_state": {"method": "r²SCAN", "program": "our DFT code", "energy_above_hull_meV_per_atom": 32, "magnetic_order": "none"}, "notes_on_the_results": {"notes": ["VASP then ran HSE06 on three of the defect's structures and on the perfect cell, with the atoms held. Those are the states that were stable in r²SCAN or might become so, with any other spin that lay lowest in PBEsol but that neither of the two could hold, and the hybrid hasn't tested any other charge. The valence-band top is the perfect cell's highest level, moved by r²SCAN's step from its k-point to the true top, and the gap of 3.7 eV is HSE06's by our DFT code.", "As the Fermi level rises through the gap, the defect's charge goes from +1 to −1. (+1/−1) lies 1.15 eV above the valence-band top and 2.52 eV below the conduction-band bottom. It takes more than one electron at once (negative U), and there the charge 0 lies 0.44 eV higher.", "Counting from the valence-band top, the study from r²SCAN's energies, in the same gap, has (+1/−1) at 1.00 eV.", "At a charge of −1, it has 6 O at 2.02 Å, where Mo had 6 O at 1.92 Å. At a charge of +1, it has 6 O at 1.87 to 2.21 Å, where Mo had 6 O at 1.92 Å, and lies 0.3 Å off the site, and one O atom has moved 1.2 Å off its site, and two O have formed a bond of 1.51 Å.", "At a charge of +1, HSE06 leaves a force of 1.1 eV/Å, net of any in the perfect cell, on an atom, so that state might gain up to some tenths of an eV by relaxing."], "on_the_method": {"known_error": "Only two deep acceptors' levels were checked, which were 0.06 and 0.13 eV deeper than measured."}}, "run_times": {"this_property": ["Our DFT code, r²SCAN single point (19 atoms, 54 k-points): 9 s on 4 vCPUs (Intel Xeon 6975P-C).", "Our DFT code, HSE06 single point with band energies (19 atoms, 54 k-points, bands at 3 k-points): 57 s on 16 vCPUs (AMD EPYC).", "Our DFT code, r²SCAN single point with band energies (19 atoms, 100 k-points, bands at 4 k-points): 5 s on 16 vCPUs (Intel Xeon).", "Our DFT code, r²SCAN DFPT Γ-point phonons, permittivity and Born charges with their ground state (19 atoms, 81 k-points, further k-points of its own for the field's response): 62 s on 16 vCPUs (AMD EPYC).", "Our DFT code, r²SCAN DFPT Γ-point phonons with their ground state (19 atoms, 275 k-points): 84 s on 16 vCPUs (AMD EPYC).", "pydefect, finite-size charge corrections, 23 runs: 2 to 3 s each on 4 vCPUs, summing to 54 s.", "Its runs, timed or not, include those on the perfect crystal, and the semilocal search for the defect's structures."]}}